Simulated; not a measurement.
{"formula": "C8H6Cl3NO", "space_group": "Pc", "property": "relaxed structure and formation energy", "method": {"name": "r²SCAN+rVV10", "program": "dft", "known_error": "On molecular and organic crystals with hydrogen in our tests, none with a Hubbard U, it put 14 formation energies 0.1 eV per atom below their measured enthalpies, and made volumes 5% too small, on average. Its competing phases and elements may have used any of our builds. Put on one zero, their energies agreed within 0.13 meV per atom in nine of ten, but about one magnetic run in fifty ended in another state."}, "notes": ["The hull is built from a list of measured and predicted phases of these elements, in the same method. Most of those were relaxed by a learned potential and then loosely by DFT, which in a few left the potential's cell as it was.", "The formation energy leaves out zero-point energy, which matters with so much hydrogen, and in our tests those of compounds rich in N–H bonds lay 0.06 to 0.19 eV per atom below their measured enthalpies.", "The cohesive energy is relative to free atoms, and not to free molecules.", "An organic compound can lie far above the hull and still keep, since its bonds change only over high barriers.", "The groups are judged by their atoms' distances, and leave out bonds to metals.", "A label such as C1 counts that element's sites, in the structure's order.", "The formation energy is relative to graphite, H₂ molecules, O₂ molecules, N₂ molecules and Cl₂ molecules.", "Our list of phases has no other structure of this formula, so none was compared.", "In a crystal of molecules, the gap in r²SCAN+rVV10 was typically 35 to 45% narrower than by G₀W₀ in our tests."], "structure": {"cell": {"a": 3.723, "b": 12.54, "c": 9.565, "beta": 102.02}, "sites": [["C", "2a", 0, 0.0062, 0], ["C", "2a", -0.0392, 0.111, 0.0711], ["C", "2a", 0.1827, 0.3713, 0.5808], ["C", "2a", 0.1885, 0.2659, 0.6249], ["C", "2a", 0.7941, 0.321, 0.3567], ["C", "2a", 0.7975, 0.2161, 0.4027], ["C", "2a", 0.9852, 0.3993, 0.4463], ["C", "2a", 0.996, 0.1865, 0.5373], ["H", "2a", 0.0683, 0.1749, 0.0147], ["H", "2a", 0.0909, 0.1105, 0.1841], ["H", "2a", 0.3341, 0.4313, 0.6503], ["H", "2a", 0.6406, 0.1565, 0.3347], ["H", "2a", 0.6688, 0.1262, 0.0644], ["H", "2a", 1.0119, 0.0683, 0.6917], ["O", "2a", 0.0295, 0.0008, 0.3747], ["N", "2a", 0.995, 0.0811, 0.585], ["Cl", "2a", 0.4445, 0.2325, 0.7913], ["Cl", "2a", 0.5464, 0.3532, 0.1889], ["Cl", "2a", 0.9791, 0.4694, 0.8935]], "relaxed_in": "r²SCAN+rVV10", "before_relaxation": {"source": "a measured one from the Crystallography Open Database", "space_group": "Pc", "cell": {"a": 3.901, "b": 12.658, "c": 9.699, "beta": 102.06}, "sites": [["C", "2a", 0, 0.0026, 0], ["C", "2a", 0.015, 0.1077, 0.0724], ["C", "2a", 0.1371, 0.371, 0.5831], ["C", "2a", 0.1517, 0.2657, 0.6243], ["C", "2a", 0.7576, 0.3212, 0.3652], ["C", "2a", 0.7691, 0.2169, 0.409], ["C", "2a", 0.9397, 0.3983, 0.4528], ["C", "2a", 0.9694, 0.1876, 0.5388], ["H", "2a", 0.0887, 0.1609, 0.0142], ["H", "2a", 0.179, 0.1043, 0.1611], ["H", "2a", 0.2586, 0.4223, 0.6426], ["H", "2a", 0.6411, 0.1661, 0.3507], ["H", "2a", 0.787, 0.1253, 0.0883], ["H", "2a", 0.9809, 0.07, 0.6717], ["O", "2a", 0.0039, 0.0058, 0.376], ["N", "2a", 0.9832, 0.0819, 0.5846], ["Cl", "2a", 0.408, 0.2332, 0.7864], ["Cl", "2a", 0.5115, 0.3532, 0.2014], ["Cl", "2a", 0.9236, 0.4708, 0.9022]]}}, "values": {"formation_energy_eV_per_atom": -0.228, "energy_above_hull_meV_per_atom": 240, "cohesive_energy_eV_per_atom": 4.82, "band_gap_eV": 3.51, "gap_is_direct": false, "least_direct_gap_eV": 3.77, "density_g_per_cm3": 1.81, "volume_Å3_per_atom": 11.49, "magnetic_order": "none", "covalent_groups_of_non_metals_per_formula_unit": {"C8H6Cl3NO": 1}, "dimensions_of_bonding": 0, "is_polar": true, "nearest_neighbours_Å": {"H–N": 1.02, "C–H": 1.08, "C–O": 1.23, "C–C": 1.39, "C–Cl": 1.72}, "neighbours": {"C1": "1 O at 1.23 Å, 1 N at 1.37 Å and 1 C at 1.50 Å", "C2": "3 H at 1.09 Å and 1 C at 1.50 Å", "C3 and C6": "1 H at 1.08 Å and 2 C at 1.39 Å (C–C–C 120 to 121°)", "C4, C5 and C7": "2 C at 1.39 to 1.40 Å (120 to 122° apart) and 1 Cl at 1.72 to 1.73 Å", "C8": "2 C at 1.39 and 1.40 Å and 1 N at 1.40 Å", "H1, H2, H3, H4 and H5": "1 C at 1.08 to 1.09 Å", "H6": "1 N at 1.02 Å, facing 1 O at 1.94 Å (N–H···O 162°)", "O": "1 C at 1.23 Å", "N": "1 H at 1.02 Å and 2 C at 1.37 and 1.40 Å (C–N–C 124°)", "Cl1, Cl2 and Cl3": "1 C at 1.72 to 1.73 Å"}, "lowest_mixture_of_other_formulas": [{"formula": "NH4(HCl)3Cl", "space_group": "R3c", "share_of_atoms": 0.421, "formation_energy_eV_per_atom": -0.674, "structure_is_by_analogy": true}, {"formula": "C", "share_of_atoms": 0.395}, {"formula": "NH4Cl", "space_group": "P-43m", "share_of_atoms": 0.105, "formation_energy_eV_per_atom": -0.706, "structure_is_from": "the Materials Project"}, {"formula": "CO2", "space_group": "Pa-3", "share_of_atoms": 0.079, "formation_energy_eV_per_atom": -1.384, "structure_is_from": "the Materials Project"}], "energy_above_that_mixture_meV_per_atom": 240}, "measured": ["Measured at an unlisted temperature: a = 3.901 Å, b = 12.658 Å, c = 9.699 Å and β = 102.06° (Mahalakshmi et al., Acta Crystallographica E, 2002; COD 2201563). The relaxed volume is 6.7% smaller. In the measured cell, the relaxed fractional coordinates put the farthest atom 0.51 Å from its measured place.", "Measured: volume 12.33 Å³/atom (293 K, diffraction)."], "notes_on_the_results": {"notes": ["DFT reaches this structure both by itself and after a learned potential has taken the relaxation's first steps. No distortion of lower symmetry was looked for, except any that an order of spins or orbitals brings, so the crystal may be unstable against one.", "Its volume ends 7% smaller than in the measured structure from which it began. The calculation leaves out thermal and zero-point expansion.", "The strongest bonds, judged by their lengths, form separate C₈H₆ONCl₃ groups, and the shortest contact between those is H–O at 1.94 Å. Between atoms other than H it is O–N at 2.93 Å.", "No moments survive from a start with parallel spins.", "The band gap is indirect, from the zone-boundary point k = (0, 0.5, 0) to the zone-boundary point k = (0.5, 0, 0). The least direct gap lies at the zone-boundary point k = (0, 0.5, 0). Here k is in the reciprocal axes of the conventional cell."]}, "run_times": {"relaxation_and_ground_state": ["The learned potential PET-MAD, first guess at the structure, which DFT may not use (38 atoms): 19 s on 4 vCPUs (Intel Xeon).", "r²SCAN+rVV10 single point, 2 runs (38 atoms, 20 k-points, spin-polarised): 15 to 16 s each on 16 vCPUs (AMD EPYC).", "r²SCAN+rVV10 relaxation, 4 runs (38 atoms): from 12 s (20 k-points, 2 steps) to 32 s (20 k-points, 12 steps) on 16 vCPUs (AMD EPYC), summing to 92 s.", "r²SCAN+rVV10 single point with band energies, 3 runs (38 atoms, 20 k-points): from 14 s (bands at 10 k-points) to 24 s (bands at 80 k-points) on 16 vCPUs (AMD EPYC), summing to 54 s.", "Together these used 48 vCPU-minutes."]}}